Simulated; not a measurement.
{"series": "Core levels after a step on α-cristobalite SiO₂(101) with 4.9 single silanols per nm²: first a precursor of Al binds at O–H and loses Me as CH₄; and in this step NH₃ replaces the grafted group's Me with NH₂, releasing CH₄", "what_changes": "the rest of the precursor", "about": "These values are gathered from the members' own records, and the series may have further members that aren't given here. A pair of members is compared in the methods that have both. The methods disagree on it if two put it in opposite orders, each by more than any stated margin, and it's otherwise too close to tell if one is within that margin. Signs are counted likewise. A percentage is null where the mean size is within the margin. Agreement between methods doesn't show that they're right.", "quantities": [{"quantity": "Al 2p3/2 binding energy from the clean face's vacuum level, in eV", "methods_and_checks": ["Plane-wave PAW DFT in VASP 6.6.1, as the difference of total energies with and without a core hole, corrected on a surface for the hole's periodic images. Each functional takes the same structure, which r²SCAN+rVV10 in our DFT code relaxed, mostly from a learned potential's proposal. Each element's binding energies are tied to one measured line, so the functionals' agreement on their size shows little, and it's their changes between members that test them. The runs have a frozen core, and on our test molecules r²SCAN's 2p shifts of Al, Si, P and S were on average 6 to 7% larger than all-electron PySCF's, by up to 0.6 eV, and some metals' were off by as large a share or more. A small shift whose initial- and final-state parts nearly cancel can be off by a larger one. A member with unlike atoms of an element gives the sort that its note names. Unless the quantity names an element, that atom can be of another element from one member to the next, as the one that binds comes first. Outside metals each face has its own zero, its vacuum level, so a change of binding energy between faces includes that of their potentials, and spectra wouldn't show it as it stands. Members can differ in their site and coverage, and their own records have the known errors."], "members": [{"member": "AlMe₂(OiPr) monomer", "note": "2p3/2 of Al in C3H9AlNO, bonded to O and N, and to 2 O of the surface; its sort is unchecked against measurements", "r²SCAN": 79.95, "HSE06": 79.93, "PBEsol": 79.78}, {"member": "AlMe₃ monomer", "note": "2p3/2 of Al in CH5AlN, bonded to N and C, and to 2 O of the surface; its sort is unchecked against measurements", "r²SCAN": 79.49, "HSE06": 79.46, "PBEsol": 79.35}], "agreement": {"margin": 0.1, "all methods": {"on_each_member's_sign": {"agree": 2, "disagree": 0}, "on_each_pair's_order": {"agree": 1, "disagree": 0}}, "HSE06 against r²SCAN": {"on_each_member's_sign": {"agree": 2, "disagree": 0}, "on_each_pair's_order": {"agree": 1, "disagree": 0}, "mean_difference": -0.025, "mean_absolute_difference_as_percent_of_the_mean_size": 0.0, "mean_absolute_difference_in_changes_between_members_as_percent_of_their_mean_size": 2.2}, "PBEsol against r²SCAN": {"on_each_member's_sign": {"agree": 2, "disagree": 0}, "on_each_pair's_order": {"agree": 1, "disagree": 0}, "mean_difference": -0.155, "mean_absolute_difference_as_percent_of_the_mean_size": 0.2, "mean_absolute_difference_in_changes_between_members_as_percent_of_their_mean_size": 6.5}}}, {"quantity": "N 1s binding energy from the clean face's vacuum level, in eV", "methods_and_checks": ["Plane-wave PAW DFT in VASP 6.6.1, as the difference of total energies with and without a core hole, corrected on a surface for the hole's periodic images. Each functional takes the same structure, which r²SCAN+rVV10 in our DFT code relaxed, mostly from a learned potential's proposal. Each element's binding energies are tied to one measured line, so the functionals' agreement on their size shows little, and it's their changes between members that test them. The runs have a frozen core, and on our test molecules r²SCAN's 2p shifts of Al, Si, P and S were on average 6 to 7% larger than all-electron PySCF's, by up to 0.6 eV, and some metals' were off by as large a share or more. A small shift whose initial- and final-state parts nearly cancel can be off by a larger one. A member with unlike atoms of an element gives the sort that its note names. Unless the quantity names an element, that atom can be of another element from one member to the next, as the one that binds comes first. Outside metals each face has its own zero, its vacuum level, so a change of binding energy between faces includes that of their potentials, and spectra wouldn't show it as it stands. Members can differ in their site and coverage, and their own records have the known errors."], "members": [{"member": "AlMe₂(OiPr) monomer", "note": "1s of N in C3H9AlNO, bonded to 2 H and Al; its sort is unchecked against measurements", "r²SCAN": 404.01, "HSE06": 404.03, "PBEsol": 404.07}, {"member": "AlMe₃ monomer", "note": "1s of N in CH5AlN, bonded to 2 H and Al; its sort is unchecked against measurements", "r²SCAN": 403.96, "HSE06": 403.97, "PBEsol": 404.01}], "agreement": {"margin": 0.1, "all methods": {"on_each_member's_sign": {"agree": 2, "disagree": 0}, "on_each_pair's_order": {"agree": 0, "disagree": 0, "too_close_to_tell": 1}}, "HSE06 against r²SCAN": {"on_each_member's_sign": {"agree": 2, "disagree": 0}, "on_each_pair's_order": {"agree": 0, "disagree": 0, "too_close_to_tell": 1}, "mean_difference": 0.015, "mean_absolute_difference_as_percent_of_the_mean_size": 0.0, "mean_absolute_difference_in_changes_between_members_as_percent_of_their_mean_size": null}, "PBEsol against r²SCAN": {"on_each_member's_sign": {"agree": 2, "disagree": 0}, "on_each_pair's_order": {"agree": 0, "disagree": 0, "too_close_to_tell": 1}, "mean_difference": 0.055, "mean_absolute_difference_as_percent_of_the_mean_size": 0.0, "mean_absolute_difference_in_changes_between_members_as_percent_of_their_mean_size": null}}}, {"quantity": "C 1s binding energy from the clean face's vacuum level, in eV", "methods_and_checks": ["Plane-wave PAW DFT in VASP 6.6.1, as the difference of total energies with and without a core hole, corrected on a surface for the hole's periodic images. Each functional takes the same structure, which r²SCAN+rVV10 in our DFT code relaxed, mostly from a learned potential's proposal. Each element's binding energies are tied to one measured line, so the functionals' agreement on their size shows little, and it's their changes between members that test them. The runs have a frozen core, and on our test molecules r²SCAN's 2p shifts of Al, Si, P and S were on average 6 to 7% larger than all-electron PySCF's, by up to 0.6 eV, and some metals' were off by as large a share or more. A small shift whose initial- and final-state parts nearly cancel can be off by a larger one. A member with unlike atoms of an element gives the sort that its note names. Unless the quantity names an element, that atom can be of another element from one member to the next, as the one that binds comes first. Outside metals each face has its own zero, its vacuum level, so a change of binding energy between faces includes that of their potentials, and spectra wouldn't show it as it stands. Members can differ in their site and coverage, and their own records have the known errors."], "members": [{"member": "AlMe₂(OiPr) monomer", "note": "1s of C in C3H9AlNO, bonded to H, O and 2 C; its sort is unchecked against measurements", "r²SCAN": 291.96, "HSE06": 292.01, "PBEsol": 291.98}, {"member": "AlMe₃ monomer", "note": "1s of C in CH5AlN, bonded to 3 H and Al; its sort is unchecked against measurements", "r²SCAN": 289.04, "HSE06": 289.09, "PBEsol": 289.13}], "agreement": {"margin": 0.1, "all methods": {"on_each_member's_sign": {"agree": 2, "disagree": 0}, "on_each_pair's_order": {"agree": 1, "disagree": 0}}, "HSE06 against r²SCAN": {"on_each_member's_sign": {"agree": 2, "disagree": 0}, "on_each_pair's_order": {"agree": 1, "disagree": 0}, "mean_difference": 0.05, "mean_absolute_difference_as_percent_of_the_mean_size": 0.0, "mean_absolute_difference_in_changes_between_members_as_percent_of_their_mean_size": 0.0}, "PBEsol against r²SCAN": {"on_each_member's_sign": {"agree": 2, "disagree": 0}, "on_each_pair's_order": {"agree": 1, "disagree": 0}, "mean_difference": 0.055, "mean_absolute_difference_as_percent_of_the_mean_size": 0.0, "mean_absolute_difference_in_changes_between_members_as_percent_of_their_mean_size": 2.4}}}, {"quantity": "shift from the substrate's own line, of a surface atom that the species has changed, in eV", "methods_and_checks": ["Plane-wave PAW DFT in VASP 6.6.1, as the difference of total energies with and without a core hole, corrected on a surface for the hole's periodic images. Each functional takes the same structure, which r²SCAN+rVV10 in our DFT code relaxed, mostly from a learned potential's proposal. Each element's binding energies are tied to one measured line, so the functionals' agreement on their size shows little, and it's their changes between members that test them. The runs have a frozen core, and on our test molecules r²SCAN's 2p shifts of Al, Si, P and S were on average 6 to 7% larger than all-electron PySCF's, by up to 0.6 eV, and some metals' were off by as large a share or more. A small shift whose initial- and final-state parts nearly cancel can be off by a larger one. A member with unlike atoms of an element gives the sort that its note names. Unless the quantity names an element, that atom can be of another element from one member to the next, as the one that binds comes first. Outside metals each face has its own zero, its vacuum level, so a change of binding energy between faces includes that of their potentials, and spectra wouldn't show it as it stands. Members can differ in their site and coverage, and their own records have the known errors."], "members": [{"member": "AlMe₂(OiPr) monomer", "note": "1s of surface O bonded to Si, and to Al of the species; its sort is unchecked against measurements", "r²SCAN": -1.08, "HSE06": -1.1, "PBEsol": -1.02}, {"member": "AlMe₃ monomer", "note": "1s of surface O bonded to Si, and to Al of the species; its sort is unchecked against measurements", "r²SCAN": -1.26, "HSE06": -1.29, "PBEsol": -1.21}], "agreement": {"margin": 0.1, "all methods": {"on_each_member's_sign": {"agree": 2, "disagree": 0}, "on_each_pair's_order": {"agree": 1, "disagree": 0}}, "HSE06 against r²SCAN": {"on_each_member's_sign": {"agree": 2, "disagree": 0}, "on_each_pair's_order": {"agree": 1, "disagree": 0}, "mean_difference": -0.025, "mean_absolute_difference_as_percent_of_the_mean_size": 2.1, "mean_absolute_difference_in_changes_between_members_as_percent_of_their_mean_size": 5.6}, "PBEsol against r²SCAN": {"on_each_member's_sign": {"agree": 2, "disagree": 0}, "on_each_pair's_order": {"agree": 1, "disagree": 0}, "mean_difference": 0.055, "mean_absolute_difference_as_percent_of_the_mean_size": 4.7, "mean_absolute_difference_in_changes_between_members_as_percent_of_their_mean_size": 5.6}}}]}